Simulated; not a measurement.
{"formula": "Tl4Np3PuTe8", "space_group": "R-3m", "property": "magnetic ordering temperature, exchange couplings and magnons", "method": {"name": "r²SCAN+rVV10 fit to collinear orders' energies, with a classical Monte Carlo", "program": "The DFT code and UppASD 6.0.2", "known_error": "Our tests had too few crystals with such spins to give its error."}, "notes": ["These values belong to the calculated collinear order, which may well not be the real one, and another order would have others.", "The Curie–Weiss temperature is much rougher than an ordering temperature, and can have the wrong sign where couplings compete.", "The remaining notes are on the crystal's structure and ground state.", "A partly filled 5f shell has several states in r²SCAN, and a calculation can end in one that is up to 0.1 eV per atom above the lowest, with another gap and another ranking of the magnetic orders.", "The ground state's moments on neptunium and plutonium are the spins alone, without the orbital moments that spin–orbit coupling brings. The real moments on neptunium and plutonium, and their order, may be quite different, or they may vanish.", "r²SCAN+rVV10 can choose the wrong magnetic order, or give one to a crystal that really has none."], "caution": "Some of these results are doubtful; see the notes after them.", "structure": {"cell": {"a": 9.053, "c": 24.167}, "sites": [["Tl", "3a", 0, 0, 0], ["Tl", "9e", 0.5, 0, 0], ["Np", "9d", 0.5, 0, 0.5], ["Pu", "3b", 0, 0, 0.5], ["Te", "6c", 0, 0, 0.2403], ["Te", "18h", 0.1669, 0.8331, 0.0933]], "relaxed_in": "r²SCAN+rVV10", "starting_structure": "a calculated one from the Alexandria database"}, "values": {"curie_temperature_K": null}, "ground_state": {"method": "r²SCAN+rVV10", "program": "dft", "energy_above_hull_meV_per_atom": 0, "magnetic_order": "ferrimagnetic"}, "notes_on_the_results": {"notes": ["The fit is too poor for any of the figures below to be given as a value. Such a misfit comes from couplings of more than two spins, from orbitals that are filled differently in different orders, or from longer couplings than could be fitted.", "The couplings are from the energies of collinear orders, with the relaxed crystal held. 19 runs were made, in cells of up to 32 atoms, of which 2 are left out, for moments that changed their sizes or directions. The k-meshes have 18 to 50 points.", "They are fitted to E = −Σ J e·e over pairs of unit vectors, so a positive J favours parallel spins. There are 7 couplings, out to 9.1 Å, which take in those of longer bonds. Of the couplings, 3 are too small to tell from none, and taken as none. The fit has no separate term for 2 bonds within that reach, the shortest at 9.05 Å, so their couplings are either missing or taken in by others. The fit misses the energies by 18 meV per spin, where those energies span 190 meV per spin. The spins are Np 4.0 and Pu 5.0 μB, by the orders' net moments. Spin–orbit coupling is left out, and the functional describes the f moments of Np and Pu badly, so what follows may be far from the truth.", "The chief couplings in meV, each with the first atom's number of such neighbours and how their spins lie: Np–Np −23.7 (4 at 4.53 Å, 67% opposed), +15.8 (4 at 8.47 Å, 67% opposed); Np–Pu +38.1 (2 at 7.84 Å, 67% opposed), −21.7 (2 at 8.47 Å, 67% opposed).", "All of one atom's couplings add up to: Np −0.44, Pu −33.0 meV. In such a sum each counts as positive where it favours this order. In the model, parallel spins lie 17 meV per spin below this order, with the structure held.", "Cooled in UppASD, the model ends in a spiral or canted state, 86 meV per spin below this order. In that state the Np–Pu pairs at 7.84 Å that are opposed in this order have a mean cosine of +0.96, and the Np–Np pairs at 8.47 Å that are opposed in this order have a mean cosine of +0.16.", "In a classical Monte Carlo (UppASD) the cooled state orders at 339 K, against 673 K in mean field. That state isn't the collinear order that was calculated. The Curie–Weiss temperature is +129 K for these classical spins. In a ferrimagnet the Curie–Weiss temperature describes only the susceptibility far above the transition, and says little about the transition itself.", "With the same couplings, quantum spins that all had one S would have mean-field and Curie–Weiss temperatures (S + 1)/S times as large as these classical ones. But the model's moments differ in size, and if the real spins do too, no such factor holds.", "The remaining notes are on the crystal's structure and ground state.", "In r²SCAN+rVV10, a gap as narrow as this crystal's is often half the real one, or less."]}, "run_times": {"this_property": ["r²SCAN+rVV10 single point, 15 runs (spin-polarised): from 68 s (16 atoms, 50 k-points) to 44 min (32 atoms, 18 k-points) on 16 vCPUs (AMD EPYC), summing to 3.5 h.", "r²SCAN+rVV10 single point, 5 runs (32 atoms, spin-polarised): from 13 min to 59 min (both of those: 24 k-points) on 32 vCPUs, summing to 3.3 h.", "r²SCAN+rVV10 single point, with its SCF unconverged, 5 runs (32 atoms, spin-polarised): from 5.8 min (18 k-points) to 91 min (24 k-points) on 16 vCPUs (AMD EPYC), summing to 2.2 h.", "UppASD, classical Heisenberg Monte Carlo temperature scan with the model's ground state (4 spins and 24 couplings per cell, supercells of some thousands of spins): 33 s on 16 vCPUs (AMD EPYC).", "Together these used 196 vCPU-hours."]}}